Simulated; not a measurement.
{"material": "amorphous Al₇₀P₃₀ oxide", "nominal_atomic_percent": {"Al": 25.0, "O": 64.29, "P": 10.71}, "how_its_cells_were_made": "The learned potential PET-MAD-S 1.6 cooled 6 melts of about 101 atoms (starting temperature 3600 to 4400 K) at 80 to 96 K/ps, with its pressure corrected to DFT's, to 45% of their starting temperature, and then to 300 K in a few ps. VASP, in r²SCAN+rVV10 without spin, then relaxed each glass's atoms and volume at 0 K. Springs kept the hot anions from pairing. So fast a quench leaves more disorder than a real glass has, and the composition may really crystallise or unmix.", "cell": "Number 1 of 6. One cell's values scatter about the glass's.", "atoms_in_the_cell": {"Al": 25, "O": 65, "P": 11}, "structure": {"method": "A learned potential's quench, last relaxed in r²SCAN+rVV10 by our DFT code.", "cubic_cell_side_angstrom": 10.584, "positions_angstrom": {"Al": [[7.55, 6.23, 8.96], [4.0, 0.82, 10.11], [2.22, 5.16, 2.02], [1.19, 4.24, 7.18], [3.56, 8.69, 4.82], [6.26, 7.57, 3.36], [1.19, 6.53, 9.15], [4.6, 0.94, 5.28], [6.74, 3.6, 2.31], [3.47, 7.66, 1.85], [0.36, 4.43, 10.4], [1.89, 2.24, 1.56], [9.98, 2.09, 5.91], [9.34, 2.14, 0.86], [0.2, 7.6, 1.37], [8.94, 3.64, 8.45], [5.26, 5.84, 0.5], [6.93, 0.53, 0.73], [6.3, 3.0, 10.15], [9.85, 6.29, 6.95], [10.52, 9.08, 8.67], [10.37, 10.27, 0.99], [5.7, 4.67, 7.9], [5.51, 9.16, 7.05], [9.1, 9.34, 3.69]], "O": [[7.04, 9.62, 10.34], [6.59, 6.3, 4.59], [4.42, 1.5, 7.02], [1.67, 3.85, 0.79], [4.85, 4.88, 6.36], [6.3, 0.64, 4.89], [0.4, 6.2, 0.15], [8.25, 1.77, 5.85], [8.67, 6.95, 5.86], [0.85, 4.77, 3.14], [3.19, 9.44, 1.73], [3.8, 5.9, 1.51], [7.26, 2.5, 3.6], [2.42, 2.97, 7.02], [4.39, 9.81, 5.9], [0.56, 1.26, 0.81], [5.45, 4.28, 3.39], [4.5, 8.02, 3.35], [9.62, 3.3, 10.08], [10.08, 3.26, 4.63], [6.66, 10.11, 7.95], [0.06, 7.4, 8.13], [9.79, 3.2, 2.16], [7.57, 8.63, 3.45], [6.86, 5.92, 7.13], [3.41, 1.2, 1.26], [4.75, 8.1, 8.25], [3.64, 9.78, 9.66], [10.03, 9.18, 5.24], [7.95, 4.89, 2.36], [8.98, 5.38, 8.25], [7.12, 3.53, 8.64], [0.55, 0.81, 5.56], [4.5, 3.5, 8.54], [2.58, 7.54, 9.34], [4.16, 2.58, 4.7], [1.22, 2.24, 3.19], [3.82, 7.15, 5.67], [3.29, 4.98, 4.55], [7.43, 2.4, 0.92], [3.22, 3.6, 2.58], [8.61, 0.47, 3.78], [10.35, 9.18, 2.37], [7.76, 7.93, 8.7], [1.78, 7.09, 2.1], [5.66, 1.35, 10.14], [6.54, 6.76, 1.68], [5.53, 0.02, 1.83], [4.57, 7.75, 0.19], [2.58, 5.55, 7.02], [5.74, 4.14, 0.79], [2.96, 1.72, 9.08], [10.2, 2.96, 7.41], [0.28, 5.25, 6.15], [3.8, 0.26, 3.67], [5.8, 5.77, 9.35], [1.13, 4.79, 8.86], [8.09, 5.81, 0.02], [1.91, 9.28, 5.05], [8.77, 0.44, 0.89], [9.02, 10.03, 8.71], [9.16, 7.0, 1.91], [6.54, 8.18, 6.1], [0.24, 8.94, 10.46], [0.86, 9.72, 7.31]], "P": [[0.2, 3.39, 3.31], [8.01, 6.12, 1.5], [7.17, 6.82, 5.9], [3.63, 5.68, 5.97], [4.04, 0.03, 2.2], [3.9, 8.29, 9.49], [4.1, 3.78, 3.81], [0.69, 9.88, 5.78], [7.61, 9.44, 8.94], [3.56, 2.44, 7.86], [7.59, 1.34, 4.52]]}}, "density": {"method": "The volume that VASP's r²SCAN+rVV10 gave after the learned potential's quench.", "known_error": "It was 4% from the measured density (root mean square) in 45 oxide glasses and dense films.", "g_per_cm3": 2.88}, "thermal_conductivity": {"method": "Calculated by the harmonic theory of Allen and Feldman, in r²SCAN+rVV10 without spin, by our plane-wave PAW DFT code. That relaxed the cell's atoms again at its volume, to 0.003 eV/Å, and found its force constants by perturbation theory, at 500 eV and Γ. They were interpolated to 4×4×4 wavevectors, with the long-ranged forces of the Born charges. A mode's diffusivity sums its couplings to the others by the heat flux, and we gave that sum's delta function a Gaussian's standard deviation of 1.5 meV, which is four spacings of the lower half of the modes. The modes have Bose–Einstein statistics, and the structure is frozen at every temperature. Anharmonicity, the long free paths of sound waves, any electrons' heat and a film's interfaces are left out.", "known_error": "It usually reads low, and it failed its check on films. For about 55 bulk oxide glasses at room temperature, it gave a median 0.8 of the measured value, and 0.65 to 1.1 for eight in ten. About a quarter of those were measured as diffusivities, which we multiplied by our own heat capacities. For 19 oxide and nitride films the median was 0.8 too, but that range was 0.5 to 1.6, and it predicted the changes between one laboratory's films no better than assuming none. In–Zn and In–Ga–Zn oxides read 0.45 to 0.75, and no oxide of Hf or Zr could be checked. Other temperatures are nearly unchecked, and the cold values can be much lower still, as Si₃N₄'s was at 100 K.", "at_300_k_w_per_m_k": 1.06, "along_x_y_and_z_at_300_k_w_per_m_k": [1.05, 1.16, 0.978], "by_temperature_w_per_m_k": {"100 K": 0.462, "150 K": 0.686, "200 K": 0.853, "250 K": 0.974, "300 K": 1.06, "400 K": 1.18, "500 K": 1.25, "600 K": 1.29}}, "dielectric_response": {"method": "Perturbation theory in r²SCAN+rVV10 by our DFT code, on a shifted 2×2×2 mesh, with the ions' part from the harmonic modes at Γ. One soft mode can dominate that part in a cell.", "known_error": "These weren't themselves checked against measurements. In 356 oxide cells both constants were a median 2% above those of a method in VASP, whose static constant erred by about 25% against measured oxides. That one was 1.6 to 1.8 times too high for five of nine films with much La or Zr, and only 0.4 to 0.6 of the four highest measured constants, those of Nb₂O₅, SrTa₂O₆, LaLuO₃ and a bismuth borate.", "electronic_dielectric_constant": 2.55, "static_dielectric_constant": 6.41, "mean_born_charges_e": {"Al": 2.82, "O": -1.68, "P": 3.52}}, "run_times": ["r²SCAN+rVV10 relaxation, perturbation theory with a field and Allen–Feldman sums in our DFT code (101 atoms): 349 s on 16 vCPUs (AMD EPYC)."]}